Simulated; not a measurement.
{"property": "how strain changes a hop's barrier", "host": "wurtzite ZnO", "formula": "ZnO", "defect": "an interstitial Pd", "symbol": "Pd_i", "method": "Plane-wave PAW DFT, in a supercell of 140 sites with one k-point away from Γ, Gaussian smearing of 0.01 eV and no symmetry, at 0 K and without vibrations, dispersion or spin–orbit coupling. The starts are the lowest form and the highest saddle of the lowest path for long-range travel that a search with elastic bands had found in r²SCAN, without strain and with an older build. r²SCAN relaxed the atoms to 0.005 eV/Å without strain, and to 0.01 at each strain of the series. The saddle, to twice those forces, came from a minimum-mode search that tested its curvature and order once but not its ends, and was mostly followed by relaxations across that mode and our own Newton steps along it. HSE06 and PBEsol each moved the atoms again, without strain. Each method has its own lattice and elastic constants, and its cutoff's middle is 570 eV in r²SCAN, 510 eV in HSE06 and 510 eV in PBEsol. Each relaxed cell was searched for lower electronic states. A strained one starts from the unstrained structure and magnetic order, so another form may come lower under strain. Dipoles come from the stress less the perfect supercell's, averaged over the defect's own symmetry.", "known_error": "This kind missed its check against measurements. The main methods missed five measured migration volumes, all small, by 93% of their mean size on average. Only one was in a host with a gap, germanium, where r²SCAN has the right sign but over twice the size. No saddle's anisotropy was checked. A migration volume can depend on the supercell's size, mostly in oxides and Ge. In r²SCAN a larger supercell changed 13 of 77 migration volumes by over 10% and 0.5 Å³, with a median of 19% among those. Ten of them were among the 32 in oxides, and two among the five in Ge.", "definitions": "Strain and stress are positive in tension. The conventional cell's a lies along x and its b in the plane of x and y, and tensors are listed as xx, yy, zz, yz, xz and xy. The elastic dipole is minus the formation energy's slope in the strain, with the atoms' chemical potentials fixed. The relaxation volume is that energy's slope in the pressure, where 1 Å³ is 6.24 meV/GPa. It's the crystal's change of volume at a fixed number of sites. An atom's listed neighbours are only its nearest, and may leave out bonds that are over about a tenth longer. The barrier is the saddle's energy over the lowest form's, which needn't lie beside it, and leaves out the defect's formation. The migration dipole is the saddle's less the mean over the lowest form's orientations, and a positive migration volume means that pressure raises the barrier. Under biaxial strain the crystal is a film on the named plane with a free face, and under uniaxial stress a bar along the named direction with free sides, both by linear elasticity. Slopes are for the printed orientation under each equivalent plane or direction. The series takes at each sign the one that lowers the energy most, as if the defect could turn, and does so for the form and the saddle separately, so it gives the easiest copy of this hop, which needn't be enough for long-range travel. The barrier's slopes hold only while a strain splits the lowest form's orientations by less than kT.", "notes": ["Another saddle on the path lay within 0.15 eV of this one, and could become the highest under strain.", "Another form lay within 0.15 eV of the lowest, and could fall below it under strain.", "Another path's top lay within 0.15 eV of this saddle, and could come lower under strain.", "This charge needn't be the stable one at a given Fermi level."], "host_crystal": {"space_group": "P6_3mc", "a_b_c_Å": {"r²SCAN": [3.236, 3.236, 5.211], "HSE06": [3.249, 3.249, 5.221], "PBEsol": [3.23, 3.23, 5.213]}, "volume_per_atom_Å3": {"r²SCAN": 11.81, "HSE06": 11.94, "PBEsol": 11.77}, "bulk_modulus_GPa": {"r²SCAN": 150, "HSE06": 145, "PBEsol": 145}, "elastic_constants_in_r²SCAN_GPa": {"C11": 210, "C12": 130, "C13": 113, "C33": 222, "C44": 38, "C66": 40}, "band_gap_eV": {"r²SCAN": 1.26, "HSE06": 2.52, "PBEsol": 0.72}, "gap_under_pressure_meV_per_GPa": {"r²SCAN": 10.3, "HSE06": 16.1, "PBEsol": 9.9}}, "lowest_form": {"charge": 0, "net_spin_μB": 0, "structure_in_r²SCAN": {"point_group_within_0.1_Å": "m", "in_words": "One Pd lies between the sites, with 2 O at 2.03 Å, 1 Zn at 2.29 Å and 4 Zn at 2.55 to 2.61 Å. One Zn lies between the sites, with 2 O at 1.86 to 1.87 Å, 1 Pd at 2.29 Å and 1 Zn at 2.68 Å. A site of Zn, which in the perfect crystal has 4 neighbours at a mean 1.97 Å, is empty, with 2 O at 2.28 to 2.30 Å and 2 O at 2.46 to 2.49 Å from its middle. The host's other largest moves are O by 0.52 Å, O by 0.49 Å, O by 0.34 Å and O by 0.33 Å.", "nearest_atoms_Å": ["Zn 0.77 0.46 0.58", "Pd -0.90 -0.53 -0.65", "O 2.04 1.19 -0.57", "O 0.26 0.15 2.35", "O 0.11 -2.29 -0.71", "O -1.89 1.24 -0.70", "Zn -3.26 0.03 0.13", "Zn -1.61 -2.87 0.12", "Zn 0.14 -1.82 -2.66", "Zn -1.50 1.04 -2.65", "Zn 1.93 1.11 2.90"]}, "Bader_charges_and_volumes_in_r²SCAN": "Pd +0.04 e and 17.7 Å³; Zn +1.04 e and 12.2 Å³; the perfect host's O -1.29 e and 13.1 Å³; the perfect host's Zn +1.29 e and 10.5 Å³", "elastic_dipole_eV": {"r²SCAN": [18.6, 15.7, 17.8, 0.1, 0.2, 2.5], "HSE06": [18.7, 15.7, 17.8, 0.2, 0.3, 2.6], "PBEsol": [17.6, 14.9, 17.1, 0.1, 0.2, 2.4]}, "relaxation_volume_Å3": {"r²SCAN": 18.5, "HSE06": 19.2, "PBEsol": 18.2}}, "saddle": {"charge": 0, "net_spin_μB": 0, "structure_in_r²SCAN": {"point_group_within_0.1_Å": "1", "in_words": "One Pd lies between the sites, with 1 O at 2.09 Å, 1 O at 2.30 Å, 4 Zn at 2.33 to 2.58 Å and 2 Zn at 2.77 to 2.81 Å. One O has 3 Zn at 1.90 to 2.10 Å, 1 Pd at 2.09 Å and 1 Zn at 2.26 Å, and lies 0.86 Å from a site of O, which in the perfect crystal has 4 neighbours at a mean 1.97 Å. The host's other largest moves are Zn by 0.58 Å, Zn by 0.53 Å and O by 0.31 Å.", "nearest_atoms_Å": ["O 0.20 0.71 0.74", "Pd -0.20 -0.71 -0.74", "Zn 0.14 2.62 0.65", "Zn 1.86 -0.45 0.67", "Zn -1.75 -0.08 0.88", "Zn 0.18 0.60 3.00", "O -1.53 -2.52 -0.24", "Zn 0.14 0.62 -2.66", "Zn -1.54 -2.36 -2.22", "Zn 1.72 -2.21 -2.06", "Zn 0.14 -3.20 0.52"]}, "Bader_charges_and_volumes_in_r²SCAN": "Pd -0.02 e and 17.2 Å³; O -1.20 e and 12.0 Å³", "elastic_dipole_eV": {"r²SCAN": [17.6, 17.6, 18.0, 0.8, 0.6, -0.4], "HSE06": [17.3, 17.6, 17.8, 1.2, 0.6, -0.4], "PBEsol": [16.9, 16.4, 17.0, 0.3, 0.6, -0.3]}, "relaxation_volume_Å3": {"r²SCAN": 18.9, "HSE06": 19.4, "PBEsol": 18.5}}, "hop": {"largest_moves_between_its_ends": "Pd by (-0.2, 1.1, -1.1) Å, Zn by (0.5, 0.3, -0.9) Å and O by (-0.5, -0.2, 0.8) Å", "barrier_eV": {"r²SCAN": 0.9, "HSE06": 0.88, "PBEsol": 0.91}, "migration_dipole_eV": {"r²SCAN": [0.4, 0.5, 0.2, 0.8, 0.6, -0.4], "HSE06": [0.1, 0.4, 0.0, 1.2, 0.6, -0.4], "PBEsol": [0.7, 0.1, -0.1, 0.3, 0.6, -0.3]}, "migration_volume_Å3": {"r²SCAN": 0.4, "HSE06": 0.2, "PBEsol": 0.2}, "slopes_of_the_barrier": {"meV_per_%_of_biaxial_strain": {"(0 0 1)": {"r²SCAN": -7, "HSE06": -5, "PBEsol": -9}}, "meV_per_%_of_strain_under_uniaxial_stress": {"[1 0 0]": {"r²SCAN": -2, "HSE06": 1, "PBEsol": -6}, "[1 1 0]": {"r²SCAN": 3, "HSE06": 3, "PBEsol": 4}, "[0 1 0]": {"r²SCAN": -7, "HSE06": -7, "PBEsol": -4}}}, "classical_rates_with_an_assumed_prefactor_of_1e13_per_s": {"at_400_°C": {"log10_of_hops_per_s": {"r²SCAN": 6.2, "HSE06": 6.4, "PBEsol": 6.2}, "factor_at_1_GPa_of_pressure": {"r²SCAN": 0.96, "HSE06": 0.98, "PBEsol": 0.97}, "range_of_the_methods_in_decades": 0.2}}}, "agreement_of_the_methods": "Each of the defect's volumes and slopes has 3 methods. Of the 3 that aren't close to zero, they agree on every sign, and their range is a median 5% of the largest size. With r²SCAN in a supercell of 280 sites with its own shape and k-point, the migration volume is 0.3 Å³ against 0.4, which differs by 1% of the host's volume per atom. Its dipole's components change by up to 0.2 eV and its principal values by 0.2, of at most 1.2. The barrier there is 0.88 eV against 0.90, a change of 2%.", "series_in_r²SCAN": {"hydrostatic_pressure": {"volume_change_%": [-1.5, 0.0, 1.5], "pressure_GPa": [2.33, 0.0, -2.17], "lowest_form": {"change_in_formation_energy_meV": [265, 0, -256], "mean_distance_from_Pd_to_its_2_nearest_O_Å": [2.027, 2.032, 2.036]}, "saddle": {"change_in_formation_energy_meV": [270, 0, -262], "mean_distance_from_Pd_to_its_2_nearest_O_Å": [2.185, 2.195, 2.206]}, "barrier_eV": [0.907, 0.902, 0.896]}, "biaxial_strain_on_(0 0 1)": {"strain_%": [-2.0, -1.0, 0.0, 1.0, 2.0], "stress_GPa": [-4.6, -2.27, 0.0, 2.19, 4.27], "volume_change_per_unit_strain": 0.98, "lowest_form": {"change_in_formation_energy_meV": [314, 160, 0, -166, -335], "mean_distance_from_Pd_to_its_2_nearest_O_Å": [2.018, 2.025, 2.032, 2.039, 2.046]}, "saddle": {"change_in_formation_energy_meV": [308, 162, 0, -177, -367], "mean_distance_from_Pd_to_its_2_nearest_O_Å": [2.169, 2.186, 2.195, 2.205, 2.215]}, "barrier_eV": [0.897, 0.904, 0.902, 0.89, 0.87]}, "uniaxial_stress_along_[1 0 0]_unless_another_is_named": {"strain_%": [-1.0, 0.0, 1.0], "stress_GPa": [-1.21, 0.0, 1.18], "volume_change_per_unit_strain": 0.26, "lowest_form": {"direction": ["[0 1 0]", null, "[1 0 0]"], "change_in_formation_energy_meV": [1, 0, -66], "mean_distance_from_Pd_to_its_2_nearest_O_Å": [2.027, 2.032, 2.032]}, "saddle": {"direction": ["[1 1 0]", null, "[0 1 0]"], "change_in_formation_energy_meV": [38, 0, -52], "mean_distance_from_Pd_to_its_2_nearest_O_Å": [2.191, 2.195, 2.202]}, "barrier_eV": [0.939, 0.902, 0.916]}}, "run_times": ["r²SCAN relaxation and search for lower states of the perfect supercell, in the DFT code (140 atoms): 112 s on 8 vCPUs (AMD EPYC).", "r²SCAN relaxation and search for lower states, in the DFT code (141 atoms): 289 s on 8 vCPUs (Intel Xeon).", "r²SCAN relaxations and searches for lower states under strain of the perfect supercell, in the DFT code, 5 runs (140 atoms): 156 to 310 s each on 8 vCPUs (AMD EPYC).", "r²SCAN relaxations and searches for lower states under strain, in the DFT code (141 atoms): 1,459 s on 8 vCPUs (Intel Xeon).", "r²SCAN saddle search and search for lower states, in the DFT code (141 atoms): 1,858 s on 8 vCPUs (Intel Xeon).", "r²SCAN saddle searches and searches for lower states under strain, in the DFT code (141 atoms): 2,177 s on 8 vCPUs (Intel Xeon).", "HSE06 relaxation and search for lower states of the perfect supercell, in the DFT code (140 atoms): 24 s on one H200.", "HSE06 relaxation and search for lower states, in the DFT code (141 atoms): 36 s on one H100.", "HSE06 saddle search and search for lower states, in the DFT code (141 atoms): 35 s on one H100.", "PBEsol relaxation and search for lower states of the perfect supercell, in the DFT code (140 atoms): 54 s on 8 vCPUs (AMD EPYC).", "PBEsol relaxation and search for lower states, in the DFT code (141 atoms): 111 s on 8 vCPUs (Intel Xeon).", "PBEsol saddle search and search for lower states, in the DFT code (141 atoms): 194 s on 8 vCPUs (AMD EPYC 9755).", "r²SCAN relaxation and search for lower states of the perfect supercell, in the DFT code (280 atoms): 177 s on 32 vCPUs (Intel Xeon).", "r²SCAN relaxation and search for lower states, in the DFT code (281 atoms): 526 s on 32 vCPUs (Intel Xeon).", "r²SCAN saddle search and search for lower states, in the DFT code (281 atoms): 364 s on 32 vCPUs (Intel Xeon)."]}